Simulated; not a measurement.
{"material": "A free film of tetragonal (P4₂/nmc) HfO2 with (112) faces, 8 layers of cations thick, in a 1×2 cell, at its crystal's own lattice, bare", "series": ["A free film of tetragonal (P4₂/nmc) HfO2 with (112) faces, 8 layers of cations thick, at its crystal's own lattice, bare. What changes is the cell, in which a larger one allows more reconstructions.", "A free film of a compound in the phase tetragonal (P4₂/nmc) with (112) faces, 8 layers of cations thick, in a 1×2 cell, at its crystal's own lattice, bare. What changes is the compound."], "method": "Plane-wave PAW DFT in VASP 6.6.1, with static nuclei and a 600 eV cutoff, on a neutral periodic film of Hf32O64 with 14 Å of vacuum and a dipole correction. It was cut from the crystal's r²SCAN+rVV10 structure (indexed on a cell of 3.565, 3.565 and 5.157 Å at 90.0°, 90.0° and 90.0°), with a face of 5.042 × 14.425 Å at 90.0°. Energies are on a 2×1 k-mesh that is shifted off Γ. Levels are on a 2×1 one with Γ, which can miss a band's edge, and so are HSE06's energies, as differences from r²SCAN+rVV10's. One-shot HSE06 is HSE06's energy and levels on r²SCAN+rVV10's orbitals, without self-consistency. There is no vibrational energy, substrate or electrode. The learned potential PET-MAD, with an electrostatic term of ours, relaxed 352 arrangements of a face on 1 cut between the layers of cations, with the inside held, and then 76 whole films. It also relaxed 5 starts made from the forms that like films take at another thickness or strain, in a smaller cell or in a like compound. With steps from PET-MAD, r²SCAN+rVV10 relaxed 4 structures, and this is the lowest that keeps the phase. The others ended -0.80, -1.77 and -2.65 eV from it. One that only DFT keeps may have little or no barrier against leaving its phase. No larger cell was searched, and no other phase unless this film or a like one fell into it. Every atom was free, with no symmetry. The other functionals' values are single points on that structure and on its crystal's. By our own marks, a film keeps its phase if at most a twentieth of its middle layers' bonds break, as few are new, and as vectors they lie within 0.3 Å of the crystal's on average, and keep 40% of the differences between their lengths. A bond that moves by over 1.2 Å counts as broken.", "known_errors": ["r²SCAN+rVV10's bare surface energies, as means over Wulff shapes, against 17 measured on oxides, nearly all by calorimetry on powders: 28% off on average (our mark is 25%), and 7 are too large in size; the changes between them are 79% off (mark 50%), and 37 of 49 go the right way. This missed our marks. The measurements disagree too: monoclinic ZrO2 has 3.45 J/m² by its heat of solution (Radha et al., 2009), and 1.93 by that of adsorbing water (Drazin and Castro, 2015).", "r²SCAN+rVV10's shifts of the outer atoms, against 18 from diffraction on TiO2, Al2O3, MgO and ZnO: 64% off on average (our mark is 40%), and 12 are too large in size; 16 of 18 have the right sign. This missed our marks.", "The crystals' ionisation energies in HSE06, one-shot or self-consistent, against 9 from photoemission on oxides and GaN: 7% off on average (our mark is 10%), and 3 are too large in size; the changes between them are 71% off (mark 50%), and 24 of 27 go the right way. This missed our marks.", "A search with twice the effort, from another seed, found a lower form, by over 0.02 J/m², in 0 of 40 bare films that keep their phase. The largest gain was 0.00 J/m², or 0% of their mean surface energy.", "The records give the forms so found, but a film with no such start may have missed as much.", "In PBEsol, Quantum ESPRESSO's energies for each area differ from VASP's by 1.1% on average, in 82 of our bare films.", "On average over the 348 of our bare HfO2 films that had both, one-shot HSE06 differs from self-consistent HSE06 by 0.3% in the energy for each area, +0.05 eV (+0.6%) in the ionisation energy and +0.13 eV (+2.5%) in the gap.", "Another code, our DFT code, with its own PAW files, puts the polar, antipolar and tetragonal crystals' r²SCAN+rVV10 energies over the monoclinic's within 2.1 meV per cation of VASP's, and within 3.5%."], "doubts": ["Some of these results are doubtful; see the notes after them."], "thickness_at_the_crystal's_density_nm": 1.44, "r²SCAN+rVV10_phase": "Of the 192 bonds that its middle has as cut, it has broken 8, and it has made 0 new. As vectors they lie 0.24 Å from the crystal's, and have 97% of the differences between their lengths. The coordination there is 6.8. So it keeps its phase. It is only metastable, as another film that was found lies 2.65 eV a cell (83 meV per cation) lower in r²SCAN+rVV10, at the same lattice. Of the 192 bonds that that one's middle has as cut, it has broken 24, and it has made 0 new. As vectors they lie 0.57 Å from the crystal's, and have 112% of the differences between their lengths. The coordination there is 6.8. So it has left its phase, as it was cut. Of the compound's crystals that we calculated, each turned and strained to fit, the nearest to its middle is polar orthorhombic (Pca2₁), with the atoms a root-mean-square 0.08 Å off, and the next is rhombohedral (R3), at 0.30 Å.", "energies": {"about": "The film's energy over that of its crystal, for the area of its two faces, so it's their mean.", "surface_energy_J_per_m2": {"r²SCAN+rVV10": 2.076, "r²SCAN": 1.803, "PBEsol": 1.685, "LDA": 1.931, "one-shot HSE06": 1.643, "spread_as_percent_of_the_main_value": 21}, "the_compound's_usual_phase": "monoclinic (P2₁/c)", "the_film's_energy_over_that_phase's_crystal_meV_per_cation": {"r²SCAN+rVV10": 716.6, "r²SCAN": 659.1, "PBEsol": 612.9, "LDA": 662.4, "one-shot HSE06": 621.5}, "its_own_crystal's_part_of_that_meV_per_cation": {"r²SCAN+rVV10": 127.8, "r²SCAN": 147.5, "PBEsol": 134.8, "LDA": 114.6, "one-shot HSE06": 155.5}}, "r²SCAN+rVV10_stress": {"about": "The film's stress beyond its crystal's, as the mean of its two faces. It's positive where a face would shrink, and x is along the cell's first axis.", "surface_stress_N_per_m": {"xx": -4.36, "yy": 3.62, "xy": 0.52}}, "levels_eV": {"the_top's_vacuum_over_the_bottom's": {"r²SCAN+rVV10": 0.0, "r²SCAN": 0.0, "PBEsol": 0.0, "LDA": 0.0}, "about_the_edges": "Against the vacuum beside each face. The film's own edges are its last filled and first empty levels, wherever in the film they lie. The crystal's edges are those of the bulk, placed by the mean potential at the middle layers' cations, so they leave out surface states and confinement.", "the_film's_own_edges": {"r²SCAN+rVV10": {"top": {"ionisation_energy": 6.34, "electron_affinity": 2.22}, "bottom": {"ionisation_energy": 6.34, "electron_affinity": 2.22}, "gap": 4.12}, "one-shot HSE06": {"top": {"ionisation_energy": 7.09, "electron_affinity": 1.78}, "bottom": {"ionisation_energy": 7.09, "electron_affinity": 1.79}, "gap": 5.3}}, "the_crystal's_edges": {"r²SCAN+rVV10": {"top": {"ionisation_energy": 7.19, "electron_affinity": 2.02}, "bottom": {"ionisation_energy": 7.19, "electron_affinity": 2.02}, "gap": 5.17}, "one-shot HSE06": {"top": {"ionisation_energy": 7.9, "electron_affinity": 1.56}, "bottom": {"ionisation_energy": 7.91, "electron_affinity": 1.56}, "gap": 6.35}}}, "r²SCAN+rVV10_structure": {"about": "Coordinations are Hoppe's effective ones, with their weighted bond lengths. An anion's charge is Bader's, with its hydrogens'. A face's anions are those down to 1.2 Å under its outer layer of cations.", "space_group_within_0.05_A": "P-1", "its_cut_leaves_two_like_faces": true, "the_crystal": {"coordination": 6.8, "bond_A": 2.143, "bader_charge_e": 2.67, "anions": ["16 O on 4 cations at 2.21 Å, -1.34 e"]}, "layers_of_cations_from_the_top": {"coordination": [5.2, 6.0, 7.0, 6.5, 6.5, 7.0, 6.0, 5.2], "bond_A": [2.068, 2.097, 2.144, 2.128, 2.128, 2.144, 2.097, 2.068], "bader_charge_e": [2.58, 2.63, 2.68, 2.67, 2.67, 2.68, 2.63, 2.58]}, "spacings_between_them_A": [1.574, 1.916, 1.739, 1.889, 1.739, 1.916, 1.574], "their_changes_from_the_crystal's_percent": [-12.7, 6.3, -3.5, 4.8, -3.5, 6.3, -12.7], "each_face's_anions_and_any_foreign_ones_inside": {"top": ["4 O on 2 cations at 1.99 Å, -1.25 e", "4 O on 3 cations at 2.13 Å, -1.31 e"], "bottom": ["4 O on 2 cations at 1.99 Å, -1.25 e", "4 O on 3 cations at 2.13 Å, -1.31 e"]}, "cell_A": [[5.042, 0.0, 0.0], [0.0, 14.425, 0.0], [0.0, 0.0, 28.0]], "fractional_positions": {"O": "0.1387 0.3088 0.7502; 0.9080 0.0661 0.7484; 0.7051 0.5401 0.7311; 0.6431 0.7521 0.7259; 0.1853 0.5343 0.7251; 0.3823 0.0149 0.7243; 0.1339 0.7999 0.7242; 0.6864 0.2948 0.7188; 0.2458 0.1820 0.6711; 0.7991 0.9479 0.6692; 0.2118 0.6636 0.6635; 0.2149 0.3985 0.6622; 0.7500 0.1586 0.6585; 0.7200 0.4291 0.6578; 0.2694 0.9108 0.6549; 0.7189 0.6442 0.6530; 0.6690 0.8160 0.6097; 0.2456 0.0549 0.6035; 0.2684 0.5379 0.6025; 0.7648 0.2955 0.6019; 0.1723 0.7757 0.5925; 0.2598 0.2781 0.5904; 0.7436 0.0296 0.5900; 0.7867 0.5236 0.5794; 0.6953 0.6762 0.5450; 0.2309 0.9215 0.5414; 0.7563 0.1729 0.5383; 0.2796 0.4197 0.5351; 0.2500 0.1501 0.5275; 0.7368 0.8934 0.5273; 0.2080 0.6440 0.5263; 0.7868 0.3881 0.5253; 0.7135 0.0513 0.4747; 0.2914 0.7958 0.4737; 0.7623 0.5462 0.4727; 0.2500 0.2895 0.4725; 0.2205 0.0200 0.4649; 0.7436 0.2667 0.4617; 0.2682 0.5182 0.4586; 0.8041 0.7636 0.4550; 0.7129 0.9161 0.4205; 0.7559 0.4101 0.4100; 0.2398 0.1616 0.4096; 0.3268 0.6640 0.4075; 0.7349 0.1441 0.3982; 0.2310 0.9018 0.3975; 0.2539 0.3847 0.3966; 0.8301 0.6236 0.3903; 0.7808 0.7954 0.3471; 0.2296 0.5289 0.3451; 0.7796 0.0106 0.3422; 0.7494 0.2811 0.3415; 0.2848 0.0412 0.3378; 0.2878 0.7761 0.3365; 0.6997 0.4915 0.3309; 0.2535 0.2577 0.3289; 0.8131 0.1448 0.2812; 0.3657 0.6398 0.2759; 0.1166 0.4248 0.2757; 0.3142 0.9054 0.2749; 0.8565 0.6875 0.2741; 0.7945 0.8995 0.2689; 0.5909 0.3736 0.2515; 0.3608 0.1309 0.2498", "Hf": "0.9713 0.1916 0.7238; 0.0599 0.9412 0.7222; 0.9521 0.4168 0.7197; 0.9266 0.6600 0.7163; 0.4505 0.5348 0.6719; 0.4341 0.7811 0.6693; 0.5029 0.0431 0.6596; 0.5012 0.2929 0.6563; 0.9684 0.9099 0.6008; 0.9971 0.1653 0.5964; 0.9913 0.6456 0.5943; 0.0099 0.4114 0.5919; 0.4660 0.7889 0.5420; 0.4809 0.0336 0.5340; 0.5082 0.2854 0.5296; 0.4988 0.5418 0.5294; 0.0004 0.8980 0.4706; 0.9917 0.1542 0.4704; 0.0189 0.4060 0.4660; 0.0330 0.6507 0.4580; 0.4898 0.0283 0.4080; 0.5081 0.7941 0.4057; 0.5026 0.2744 0.4036; 0.5307 0.5297 0.3992; 0.9983 0.1467 0.3436; 0.9965 0.3965 0.3404; 0.0653 0.6586 0.3308; 0.0490 0.9048 0.3281; 0.5730 0.7796 0.2838; 0.5475 0.0229 0.2803; 0.4391 0.4985 0.2778; 0.5281 0.2481 0.2762"}}, "notes_on_the_results": {"doubts": ["Any faces with which it leaves its phase are passed over, so its faces needn't be those that it has at other thicknesses.", "No barrier towards the lower film was calculated, so this one may only rest on a shoulder on the way there."]}, "run_times": ["a crystal's r²SCAN+rVV10 relaxation in VASP, with steps from PET-MAD, 6 runs (12 atoms): 264 to 519 s each on 8 vCPUs (AMD EPYC).", "a search of the faces with the learned potential PET-MAD, 4 runs (48 to 96 atoms): 199 to 1,341 s each on 16 vCPUs (AMD EPYC, Intel Xeon).", "a film's r²SCAN+rVV10 relaxation in VASP, with steps from PET-MAD, 11 runs (48 atoms): 359 to 2,192 s each on 16 vCPUs (AMD EPYC, Intel Xeon).", "a film's r²SCAN+rVV10 relaxation in VASP, with steps from PET-MAD, 8 runs (96 atoms): 727 to 2,257 s each on 32 vCPUs (AMD EPYC, Intel Xeon).", "relaxations with the learned potential PET-MAD, 4 runs (48 to 96 atoms): 55 to 169 s each on 8 vCPUs (AMD EPYC, Intel Xeon).", "a film's single points in VASP, in r²SCAN+rVV10, r²SCAN, PBEsol and the LDA, with Bader's charges by critic2 (96 atoms): 1,774 s on 32 vCPUs (AMD EPYC).", "a film's one-shot HSE06 single point in VASP, after one in r²SCAN+rVV10 (96 atoms): 1,320 s on 32 vCPUs (AMD EPYC).", "a crystal's single points in VASP, in r²SCAN+rVV10, r²SCAN, PBEsol and the LDA, with Bader's charges by critic2, 2 runs (12 to 24 atoms): 176 to 380 s each on 16 vCPUs (AMD EPYC).", "a crystal's one-shot HSE06 single point in VASP, after one in r²SCAN+rVV10 (24 atoms): 216 s on 16 vCPUs (AMD EPYC).", "a crystal's single points in VASP, in r²SCAN+rVV10, r²SCAN, PBEsol and the LDA, with Bader's charges by critic2 (12 atoms): 288 s on 8 vCPUs (AMD EPYC).", "a crystal's one-shot HSE06 single point in VASP, after one in r²SCAN+rVV10, 2 runs (12 atoms): 135 to 157 s each on 8 vCPUs (AMD EPYC).", "a crystal's r²SCAN+rVV10 relaxation in VASP, with steps from PET-MAD, 3 runs (12 to 24 atoms): 415 to 482 s each on 16 vCPUs (AMD EPYC)."]}